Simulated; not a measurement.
{"formula": "C6H9ClN2O6S", "space_group": "P2_1", "property": "effective masses", "method": {"name": "r²SCAN+rVV10 without spin–orbit coupling or phonons, as the bare bands' conductivity masses, averaged over each edge's carriers at 300 K", "program": "The DFT code and BoltzTraP2 26.3.1", "known_error": "We have no test on crystals of molecules, whose masses depend strongly on the functional, and whose real carriers often hop as small polarons."}, "notes": ["A carrier's mass is the harmonic mean over directions.", "The distance to the next band is the least at one k-point, among the states within 0.1 eV of the edge.", "Coordinates of k are in the reciprocal axes of the conventional cell.", "The remaining notes are on the crystal's structure and ground state.", "In a crystal of molecules, the gap in r²SCAN+rVV10 was typically 35 to 45% narrower than by G₀W₀ in our tests."], "values": {"electron_mass_mₑ": 2.8, "electron_masses_by_direction_mₑ": {"at 12° from c": 1.9, "at 12° from the normal to the bc plane": 2.4, "along b": 7.2}, "electron_density_of_states_mass_mₑ": 2.9, "effective_density_of_conduction_states_at_300_K_per_cm3": 1.2e+20, "conduction_bottom_at": "Γ", "distance_to_the_next_conduction_band_eV": 0.0, "hole_mass_mₑ": 2.9, "hole_masses_by_direction_mₑ": {"along a": 1.1, "normal to the ab plane": 11, "along b": 13}, "hole_density_of_states_mass_mₑ": 3.9, "effective_density_of_valence_states_at_300_K_per_cm3": 1.9e+20, "valence_top_at": "zone-boundary point k = (0.5, 0, 0)", "distance_to_the_next_valence_band_eV": 0.0}, "structure": {"cell": {"a": 4.805, "b": 10.358, "c": 9.669, "beta": 94.26}, "sites": [["C", "2a", 0.0015, 0, 0.4771], ["C", "2a", 0.0703, 0.0321, 0.3446], ["C", "2a", 0.0669, 0.6338, 0.7232], ["C", "2a", 0.2013, 0.5708, 0.4615], ["C", "2a", 0.2731, 0.7043, 0.6638], ["C", "2a", 0.3407, 0.6726, 0.5309], ["H", "2a", 0.0574, 0.2637, 0.1318], ["H", "2a", 0.1096, 0.1258, 0.8041], ["H", "2a", 0.105, 0.9211, 0.5329], ["H", "2a", 0.1734, 0.1127, 0.1093], ["H", "2a", 0.1574, 0.6495, 0.9348], ["H", "2a", 0.1785, 0.7228, 0.1923], ["H", "2a", 0.2285, 0.9781, 0.2954], ["H", "2a", 0.3777, 0.783, 0.7203], ["H", "2a", 0.5014, 0.7258, 0.482], ["O", "2a", 0.1063, 0.3882, 0.9313], ["O", "2a", 0.1622, 0.4048, 0.2622], ["O", "2a", 0.4343, 0.0554, 0.7231], ["O", "2a", 0.4642, 0.8073, 0.9709], ["O", "2a", 0.4716, 0.3426, 0.787], ["O", "2a", 0.4939, 0.0213, 0.059], ["N", "2a", -0.007, 0.6672, 0.8627], ["N", "2a", 0.1002, 0.6313, 0.1856], ["S", "2a", 0.2736, 0.5321, 0.2895], ["Cl", "2a", 0.4057, 0.3891, 0.9222]], "relaxed_in": "r²SCAN+rVV10", "starting_structure": "a measured one from the Crystallography Open Database"}, "ground_state": {"method": "r²SCAN+rVV10", "program": "dft", "energy_above_hull_meV_per_atom": 514, "magnetic_order": "none"}, "notes_on_the_results": {"notes": ["The remaining notes are on the crystal's structure and ground state.", "Its volume ends 5% smaller than in the measured structure from which it began. The calculation leaves out thermal and zero-point expansion."]}, "run_times": {"this_property": ["r²SCAN+rVV10 single point with band energies, 5 runs (50 atoms, 20 k-points): from 37 s (bands at 288 k-points) to 82 s (bands at 320 k-points) on 16 vCPUs, summing to 4.4 min.", "BoltzTraP2, band interpolation and Boltzmann transport (50 atoms, 8 bands, 550 irreducible k-points): 4 s on 4 vCPUs (AMD EPYC).", "Together these used 71 vCPU-minutes."]}}